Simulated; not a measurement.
{"formula": "Ir5ZnAl4", "space_group": "P4/mmm", "property": "relaxed structure and formation energy", "method": {"name": "r²SCAN", "program": "our DFT code", "known_error": "On alloys and other crystals with few anions or none in our tests, it missed measured formation enthalpies by 0.05 eV per atom and volumes by 1.5% on average. Its competing phases and elements may have used any of our builds. Put on one zero, their energies agreed within 0.13 meV per atom in nine of ten, but about one magnetic run in fifty ended in another state."}, "notes": ["A learned potential took the relaxation's first steps, and DFT finished it. No distortion of lower symmetry was looked for, except any that an order of spins or orbitals brings, so the crystal may be unstable against one.", "The values with spin–orbit coupling rest on a further run, with no atom moved. All the others leave it out. In our tests on six compounds, our DFT code and VASP differed by 0.01 eV per atom on average in the coupling's effect on the formation energy.", "The hull is built from a list of measured and predicted phases of these elements, in the same method. Most of those were relaxed by a learned potential and then loosely by DFT, which in a few left the potential's cell as it was.", "In our tests the cohesive energies of 22 transition metals missed by 0.4 eV per atom on average, and a compound carries its elements' errors in proportion.", "The states at the Fermi level are averaged over about 0.1 eV.", "A label such as Ir1 counts that element's sites, in the structure's order.", "The formation energy is relative to fcc Ir, hcp Zn and fcc Al.", "Our list of phases has no other structure of this formula, so none was compared."], "structure": {"cell": {"a": 2.991, "c": 14.986}, "sites": [["Ir", "1a", 0, 0, 0], ["Ir", "2g", 0, 0, 0.1988], ["Ir", "2g", 0, 0, 0.3966], ["Zn", "1d", 0.5, 0.5, 0.5], ["Al", "2h", 0.5, 0.5, 0.1008], ["Al", "2h", 0.5, 0.5, 0.3029]], "relaxed_in": "r²SCAN", "before_relaxation": {"source": "a calculated one from the Alexandria database", "space_group": "P4/mmm", "cell": {"a": 3.016, "c": 15.146}, "sites": [["Ir", "1a", 0, 0, 0], ["Ir", "2g", 0, 0, 0.1985], ["Ir", "2g", 0, 0, 0.3956], ["Zn", "1d", 0.5, 0.5, 0.5], ["Al", "2h", 0.5, 0.5, 0.1008], ["Al", "2h", 0.5, 0.5, 0.3033]]}}, "values": {"formation_energy_eV_per_atom": -0.92, "energy_above_hull_meV_per_atom": 6, "cohesive_energy_eV_per_atom": 6.07, "band_gap_eV": 0.0, "states_at_fermi_level_per_eV_per_atom": 0.13, "unenhanced_sommerfeld_coefficient_mJ_per_K2_per_mol_of_atoms": 0.3, "density_g_per_cm3": 14.05, "volume_Å3_per_atom": 13.41, "magnetic_order": "none", "formation_energy_with_spin_orbit_eV_per_atom": -0.892, "band_gap_with_spin_orbit_eV": 0.0, "states_at_fermi_level_with_spin_orbit_per_eV_per_atom": 0.12, "dimensions_of_bonding": 3, "is_polar": false, "nearest_neighbours_Å": {"Ir–Al": 2.54, "Ir–Zn": 2.62}, "neighbours": {"Ir1": "8 Al at 2.60 Å and 6 Ir (2 at 2.98 and 4 at 2.99 Å)", "Ir2": "8 Al (4 at 2.57 and 4 at 2.63 Å) and 6 Ir (1 at 2.97, 1 at 2.98 and 4 at 2.99 Å)", "Ir3": "4 Al at 2.54 Å, 4 Zn at 2.62 Å and 6 Ir (1 at 2.97, 4 at 2.99 and 1 at 3.10 Å)", "Zn": "8 Ir at 2.62 Å, 2 Al at 2.95 Å and 4 Zn at 2.99 Å", "Al1": "8 Ir (4 at 2.57 and 4 at 2.60 Å) and 6 Al (4 at 2.99, 1 at 3.02 and 1 at 3.03 Å)", "Al2": "8 Ir (4 at 2.54 and 4 at 2.63 Å), 1 Zn at 2.95 Å and 5 Al (4 at 2.99 and 1 at 3.03 Å)"}, "lowest_mixture_of_other_formulas": [{"formula": "Ir6ZnAl5", "space_group": "Cmmm", "share_of_atoms": 0.6, "formation_energy_eV_per_atom": -0.949, "structure_is_from": "Alexandria"}, {"formula": "Ir4ZnAl3", "space_group": "R-3m", "share_of_atoms": 0.4, "formation_energy_eV_per_atom": -0.89, "structure_is_by_analogy": true}], "energy_above_that_mixture_meV_per_atom": 6}, "notes_on_the_results": {"notes": ["The relaxed crystal is itself among the listed phases, one from Alexandria.", "No lower state came from starting with parallel spins."]}, "run_times": {"relaxation_and_ground_state": ["The learned potential PET-MAD, first guess at the structure, which DFT may not use (10 atoms): 12 s on 4 vCPUs (AMD EPYC).", "Our DFT code, r²SCAN single point, 5 runs (10 atoms): from 8 s (288 k-points, light settings) to 14 s (288 k-points, spin-polarised, light settings) on 4 vCPUs (AMD EPYC), summing to 58 s.", "Our DFT code, r²SCAN relaxation, 2 runs (10 atoms): 9 s (676 k-points, 4 steps) and 12 s (324 k-points, 5 steps) on 16 vCPUs (AMD EPYC).", "Our DFT code, r²SCAN single point with band energies (10 atoms, 324 k-points, bands at 169 k-points): 11 s on 16 vCPUs (AMD EPYC).", "Our DFT code, r²SCAN single point with density of states (10 atoms, 162 k-points, 1,296-point k-mesh for the density of states): 15 s on 4 vCPUs (AMD EPYC).", "Our DFT code, r²SCAN+SOC single point with density of states (10 atoms, 162 k-points, 1,296-point k-mesh for the density of states): 17 s on 16 vCPUs (AMD EPYC).", "Together these used 19 vCPU-minutes."]}}